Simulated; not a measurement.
{"material": "amorphous SiO₂/largely crystalline HfO₂ with an oxide layer of 75% Ga and 25% Sc", "family": "dipole layers between amorphous silica and largely crystalline hafnia", "design": {"dopant": "Sc", "codopant": "Ga", "share": 75}, "added_cations_1e14_per_cm2": {"Ga": 5.44, "Sc": 1.81}, "method": "Learned potentials made this structure. NEP89 quenched the two films, and PET-MAD relaxed them, and then, with every mass set to 25 u, melted the middle of the stack at 5000 K, held it at 3200 K for 4.5 ps, cooled it to 1400 K in 9 ps and then to 100 K, and relaxed it. r²SCAN at 500 eV (PAW, Γ point, dipole correction) then relaxed it for up to 12 steps, towards 0.12 eV/Å. Atoms tagged 0 stayed where the potentials put them, and those tagged 2 moved as one body. The undoped stacks' and crystalline oxides' values were calculated beforehand in the DFT code, with the same PAW files. A threshold shift is the vacuum step of a blank, which is the same stack with a layer of HfO₂, less this stack's.", "check_against_measurements": "This method missed its check: for six elements, differences between mean shifts were 0.32 V off, where 0.25 was allowed and predicting no change gives 0.44. That supports a large change's direction, and not its size. The other quantities are unchecked. No measured shift was compared for Ga. Measured with Sc alone, in other stacks: −0.05 V for a whole film of its oxide, with fixed charge taken out (Adachi et al., ECS Transactions 11(4), 157, 2007).", "limits": "There is no silicon channel, gate metal or fixed charge, and the layer was put at the interface by hand. The potentials have no explicit long-range electrostatics. PET-MAD's energies favour large dipoles more than r²SCAN's do, so it probably exaggerates differences between layers. The slab's free faces can set its gap. The melt's height is fixed by an assumed volume for each oxide, which the added thickness mostly repeats.", "note": "This is one small glass. Its step scatters from glass to glass by 0.6 to 1.2 V, depending on the layer, so only the mean of many is a prediction. A state's shares are as the DFT code divides it among the atoms, and another division would give other shares.", "zero_of_the_shifts": "The blank only adds HfO₂ to HfO₂, which should shift nothing, yet its vacuum step lies 0.26 ± 0.05 V from that of the stack with no layer, for an unknown cause. So the zero of these shifts is unsure by about that much, and those from the blank were mostly more negative than the measured ones.", "threshold_shift_of_all_cells_V": {"mean": 0.043, "standard_error": 0.068, "cells": 127, "mean_from_the_stack_with_no_layer": 0.308}, "r2SCAN": {"vacuum_step_hafnia_less_silica_eV": -1.724, "slab_gap_eV": 4.268, "highest_filled_state_shares": {"O": 0.96, "Si": 0.0, "Hf": 0.04, "Ga": 0.0, "Sc": 0.0}, "lowest_empty_state_shares": {"O": 0.25, "Si": 0.0, "Hf": 0.11, "Ga": 0.02, "Sc": 0.61}, "threshold_shift_V": 0.448, "largest_force_left_eV_per_angstrom": 0.287, "dopants": {"Ga": {"effective_coordination_number": 4.02, "oxygen_bond_angstrom": 1.856, "share_of_its_oxygens_on_Si": 0.32, "share_of_its_oxygens_on_Hf": 0.73}, "Sc": {"effective_coordination_number": 4.55, "oxygen_bond_angstrom": 2.061, "share_of_its_oxygens_on_Si": 0.22, "share_of_its_oxygens_on_Hf": 0.78}}, "Si_O_Si_bridges": 43, "oxygens_on_one_Si": 10, "O_O_bonds": 0}, "structure_from_the_learned_potentials": {"cell_angstrom": [10.5, 10.5, 29.0], "elements": "O O O O O O Si O Si Si Si O O O O O Si Si Si O O O O O O Si Si Si O O O Si O O O O Si O O O O Si O O O O Si Si O O Si Si O O Si O O O O O Si Si Si Si O O O Si O O O Si O O Hf O O Hf Hf Hf O O O Hf O O O O Hf O O O Hf O O Hf O O O O Hf O Hf O O Hf O O O O O O Hf Hf Hf O Hf Hf O O O Hf Hf O Hf O O O Hf O Hf O O O O O O O O Hf Hf O O Hf O O O Ga O Ga O Ga Ga O O O Ga Sc O O O Sc O Ga", "tags": "01000110010010111010110110011101111010000110111101110000110000011010101022221112112112212212212122211122122221112211111112221112121121212122221111111111111111111111", "positions_angstrom": [[2.609, 7.785, 8.412], [6.633, 5.474, 11.668], [5.663, 5.964, 8.629], [4.306, 8.141, 6.464], [8.296, 1.01, 6.301], [6.549, 8.056, 12.013], [9.504, 0.184, 12.471], [8.242, 5.737, 7.624], [5.286, 4.387, 8.563], [9.785, 3.27, 12.031], [10.488, 8.053, 6.578], [6.395, 3.799, 7.554], [3.378, 3.212, 11.863], [2.153, 3.563, 5.844], [5.23, 3.84, 10.034], [1.386, 9.763, 9.423], [2.147, 4.281, 11.724], [8.825, 5.439, 6.138], [1.283, 8.165, 9.234], [3.838, 4.085, 7.901], [4.649, 1.371, 10.293], [2.612, 5.773, 12.145], [0.274, 1.742, 6.134], [9.9, 10.447, 10.907], [5.303, 10.079, 13.071], [6.728, 1.001, 6.631], [0.624, 3.317, 6.378], [7.406, 8.66, 16.011], [7.771, 6.991, 9.867], [2.832, 8.547, 14.96], [6.477, 1.127, 8.259], [5.603, 0.346, 9.416], [1.897, 4.756, 15.004], [6.525, 10.217, 10.579], [8.489, 3.981, 12.671], [6.797, 8.0, 7.648], [0.66, 3.328, 9.498], [1.538, 8.068, 6.06], [9.853, 0.628, 8.329], [2.889, 5.972, 6.389], [6.051, 10.086, 6.207], [1.892, 7.253, 12.064], [1.126, 1.794, 9.78], [4.785, 4.361, 5.484], [7.972, 10.207, 12.724], [1.745, 4.324, 10.15], [4.781, 2.771, 11.141], [0.289, 0.41, 9.637], [9.567, 6.902, 5.84], [9.776, 3.432, 10.394], [6.55, 9.671, 12.119], [7.454, 6.848, 11.444], [9.976, 4.324, 5.808], [4.895, 9.647, 8.529], [7.15, 6.618, 8.442], [6.222, 2.207, 5.647], [2.956, 8.44, 12.173], [1.114, 7.397, 10.643], [7.487, 4.775, 5.375], [0.604, 3.731, 7.933], [3.409, 4.463, 6.367], [5.507, 8.925, 7.21], [6.265, 3.812, 5.933], [6.871, 4.25, 12.694], [2.688, 0.419, 14.275], [0.049, 7.833, 8.23], [9.706, 1.782, 12.652], [2.859, 7.511, 6.829], [8.881, 6.848, 12.17], [9.984, 9.557, 6.229], [10.151, 0.634, 16.163], [9.77, 0.587, 6.722], [8.918, 3.619, 21.611], [1.925, 8.87, 21.618], [7.168, 10.283, 22.096], [3.668, 1.224, 23.625], [1.937, 2.439, 16.224], [5.317, 0.594, 18.601], [2.59, 2.974, 19.72], [5.42, 2.371, 23.199], [10.457, 9.939, 13.553], [8.797, 5.193, 17.667], [3.673, 8.915, 23.576], [1.072, 9.843, 15.213], [5.27, 6.43, 18.652], [1.921, 6.148, 21.808], [7.171, 6.474, 23.62], [4.45, 2.481, 19.274], [7.169, 5.033, 22.095], [1.92, 3.62, 21.614], [5.329, 4.196, 17.127], [5.423, 3.617, 21.612], [3.669, 10.283, 22.1], [7.076, 1.554, 18.264], [8.919, 8.868, 21.614], [9.538, 6.903, 16.848], [0.171, 6.474, 23.622], [5.418, 0.896, 21.81], [7.17, 1.225, 23.621], [6.398, 4.753, 14.146], [3.28, 4.233, 16.312], [3.526, 6.277, 16.444], [8.919, 2.371, 23.196], [3.671, 3.666, 23.57], [3.705, 10.377, 19.945], [1.922, 7.619, 23.2], [1.92, 0.898, 21.81], [0.169, 1.226, 23.623], [3.672, 6.472, 23.621], [1.462, 1.514, 19.129], [2.307, 4.146, 18.132], [3.55, 4.945, 20.037], [0.17, 10.285, 22.099], [3.67, 5.033, 22.094], [8.88, 8.671, 19.524], [7.044, 9.834, 19.89], [5.368, 4.429, 19.113], [1.547, 6.092, 18.912], [0.223, 4.803, 19.924], [1.761, 10.203, 17.277], [2.542, 7.771, 18.968], [5.421, 7.62, 23.196], [1.92, 2.371, 23.198], [0.169, 8.916, 23.574], [5.833, 8.03, 19.796], [5.174, 8.998, 18.156], [10.295, 7.344, 18.823], [8.92, 0.895, 21.808], [1.953, 9.662, 19.194], [5.418, 8.868, 21.611], [8.241, 1.308, 16.673], [7.568, 7.246, 19.948], [5.421, 6.145, 21.806], [7.195, 4.462, 19.862], [7.167, 8.916, 23.571], [0.85, 5.822, 17.066], [7.17, 3.667, 23.572], [9.801, 2.703, 17.7], [0.167, 3.667, 23.569], [0.17, 5.035, 22.096], [8.92, 7.62, 23.199], [8.921, 6.147, 21.808], [0.052, 9.882, 19.927], [9.033, 3.989, 19.136], [0.75, 3.866, 12.516], [4.486, 0.879, 16.92], [7.665, 2.729, 15.573], [0.842, 1.446, 17.393], [8.22, 8.434, 17.501], [9.551, 6.954, 13.779], [0.886, 7.205, 13.385], [6.104, 3.606, 15.489], [3.678, 9.417, 13.52], [8.519, 7.853, 15.116], [7.318, 10.245, 15.871], [0.46, 8.104, 15.973], [4.799, 7.433, 17.09], [1.875, 6.826, 15.267], [9.752, 5.64, 15.091], [4.353, 3.004, 15.075], [6.057, 7.815, 15.865], [0.208, 4.17, 15.933], [6.008, 2.915, 12.224], [3.49, 1.431, 15.526]]}, "structure_after_r2SCAN": {"cell_angstrom": [10.5, 10.5, 29.0], "elements": "O O O O O O Si O Si Si Si O O O O O Si Si Si O O O O O O Si Si Si O O O Si O O O O Si O O O O Si O O O O Si Si O O Si Si O O Si O O O O O Si Si Si Si O O O Si O O O Si O O Hf O O Hf Hf Hf O O O Hf O O O O Hf O O O Hf O O Hf O O O O Hf O Hf O O Hf O O O O O O Hf Hf Hf O Hf Hf O O O Hf Hf O Hf O O O Hf O Hf O O O O O O O O Hf Hf O O Hf O O O Ga O Ga O Ga Ga O O O Ga Sc O O O Sc O Ga", "tags": "01000110010010111010110110011101111010000110111101110000110000011010101022221112112112212212212122211122122221112211111112221112121121212122221111111111111111111111", "positions_angstrom": [[2.609, 7.785, 8.412], [6.792, 5.479, 11.743], [5.663, 5.964, 8.629], [4.306, 8.141, 6.464], [8.296, 1.01, 6.301], [6.92, 8.082, 12.104], [9.744, 0.197, 12.486], [8.242, 5.737, 7.624], [5.286, 4.387, 8.563], [9.998, 3.217, 12.043], [10.488, 8.053, 6.578], [6.395, 3.799, 7.554], [3.544, 3.148, 11.892], [2.153, 3.563, 5.844], [5.27, 3.812, 10.025], [1.414, 9.742, 9.395], [2.39, 4.267, 11.678], [8.825, 5.439, 6.138], [1.288, 8.155, 9.213], [3.838, 4.085, 7.901], [4.779, 1.294, 10.353], [2.882, 5.775, 11.945], [0.274, 1.742, 6.134], [10.018, 10.577, 10.893], [5.553, 10.116, 12.974], [6.728, 1.001, 6.631], [0.624, 3.317, 6.378], [7.942, 8.307, 16.021], [7.797, 6.979, 9.856], [3.361, 8.349, 14.749], [6.477, 1.127, 8.259], [5.687, 0.287, 9.419], [2.776, 4.639, 14.51], [6.696, 10.128, 10.497], [8.671, 3.886, 12.608], [6.797, 8.0, 7.648], [0.816, 3.281, 9.457], [1.538, 8.068, 6.06], [9.853, 0.628, 8.329], [2.889, 5.972, 6.389], [6.051, 10.086, 6.207], [2.161, 7.254, 11.901], [1.3, 1.751, 9.63], [4.785, 4.361, 5.484], [8.174, 10.36, 12.696], [1.906, 4.246, 10.139], [4.938, 2.714, 11.137], [0.366, 0.425, 9.574], [9.567, 6.902, 5.84], [9.989, 3.345, 10.429], [6.821, 9.696, 12.07], [7.67, 6.814, 11.449], [9.976, 4.324, 5.808], [4.895, 9.647, 8.529], [7.15, 6.618, 8.442], [6.222, 2.207, 5.647], [3.221, 8.445, 11.922], [1.192, 7.367, 10.611], [7.487, 4.775, 5.375], [0.604, 3.731, 7.933], [3.409, 4.463, 6.367], [5.507, 8.925, 7.21], [6.265, 3.812, 5.933], [7.061, 4.186, 12.668], [2.941, 0.238, 14.153], [0.049, 7.833, 8.23], [10.098, 1.779, 12.776], [2.859, 7.511, 6.829], [9.156, 6.693, 12.032], [9.984, 9.557, 6.229], [10.63, 0.447, 15.988], [9.77, 0.587, 6.722], [9.75, 3.25, 21.453], [2.757, 8.501, 21.46], [8.001, 9.915, 21.938], [4.501, 0.855, 23.467], [2.315, 2.352, 15.967], [5.892, 0.246, 18.422], [3.256, 2.722, 19.535], [6.252, 2.002, 23.041], [10.675, 9.801, 13.446], [9.374, 4.799, 17.535], [4.506, 8.546, 23.418], [1.402, 9.569, 15.064], [6.056, 6.033, 18.539], [2.754, 5.779, 21.65], [8.003, 6.106, 23.462], [5.078, 2.104, 19.16], [8.002, 4.665, 21.937], [2.753, 3.251, 21.456], [5.843, 3.87, 16.957], [6.255, 3.248, 21.454], [4.502, 9.914, 21.942], [7.468, 1.47, 18.134], [9.752, 8.499, 21.456], [10.096, 6.396, 16.595], [1.004, 6.105, 23.465], [6.251, 0.528, 21.653], [8.003, 0.856, 23.463], [6.65, 4.531, 14.175], [3.872, 3.993, 16.115], [3.988, 6.038, 16.481], [9.751, 2.002, 23.038], [4.504, 3.297, 23.412], [4.41, 10.041, 19.784], [2.755, 7.25, 23.042], [2.753, 0.529, 21.652], [1.002, 0.857, 23.465], [4.504, 6.104, 23.463], [2.184, 1.227, 18.884], [3.067, 3.865, 17.942], [4.421, 4.533, 19.896], [1.002, 9.916, 21.941], [4.503, 4.665, 21.936], [9.666, 8.261, 19.356], [7.912, 9.446, 19.701], [6.143, 3.954, 18.962], [2.215, 5.805, 18.425], [1.105, 4.462, 19.702], [2.244, 10.015, 16.98], [3.163, 7.533, 18.619], [6.253, 7.251, 23.038], [2.753, 2.002, 23.04], [1.002, 8.547, 23.416], [6.674, 7.628, 19.654], [5.878, 8.635, 18.091], [10.978, 6.89, 18.504], [9.752, 0.526, 21.65], [2.679, 9.438, 18.894], [6.251, 8.499, 21.454], [8.75, 1.08, 16.66], [8.393, 6.848, 19.888], [6.253, 5.777, 21.648], [7.953, 4.13, 19.778], [8.0, 8.548, 23.413], [1.453, 5.304, 16.617], [8.003, 3.299, 23.414], [10.212, 2.121, 17.917], [1.0, 3.298, 23.412], [1.002, 4.666, 21.938], [9.753, 7.251, 23.041], [9.753, 5.778, 21.65], [0.856, 9.471, 19.735], [9.784, 3.709, 19.063], [0.981, 3.878, 12.577], [4.845, 0.471, 16.85], [8.177, 2.352, 15.375], [1.319, 1.27, 17.242], [8.809, 7.919, 17.415], [9.952, 6.822, 13.588], [1.263, 7.202, 13.28], [6.602, 3.189, 15.373], [3.977, 9.334, 13.31], [9.034, 7.608, 15.008], [7.843, 9.907, 16.058], [1.017, 7.778, 15.862], [5.389, 7.071, 17.089], [2.5, 6.656, 15.071], [10.271, 5.368, 14.73], [4.85, 2.567, 14.995], [6.596, 7.469, 15.806], [1.067, 3.877, 14.876], [6.212, 2.868, 12.144], [3.868, 1.082, 15.463]]}, "run_times": ["melt and quench of 2 cells with the learned potential PET-MAD, 64 runs (164 atoms): 2,055 to 5,384 s each on 4 vCPUs (AMD EPYC, Intel Xeon).", "r²SCAN relaxation, 128 runs (164 atoms): 103 to 858 s each on 16 vCPUs (AMD EPYC, Intel Xeon).", "HSE06 single point, 4 runs (164 atoms): 388 to 704 s each on 16 vCPUs (AMD EPYC, Intel Xeon)."]}